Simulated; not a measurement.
{"material": "R-3c GaF₃(10-14) on Fm-3m PbTe(100)", "family": "junctions of semiconductors and insulators", "design": {"substrate": "PbTe", "film": "GaF3", "fit": 1}, "method": "One abrupt interface between two stoichiometric slabs in vacuum, at 0 K, with the film strained to the substrate. Indices are on the axes of each space group's standard setting. Each crystal was relaxed beforehand in r²SCAN+rVV10 in VASP. The learned potential PET-MAD ranked its faces and endings, and with D3 chose the arrangement, and but for magnetic metals and some other magnets set the film's thinning and inner displacements and each slab's far face, which DFT holds as they are. r²SCAN+rVV10 in our DFT code (PAW, 480 eV, dipole correction) relaxed up to 6 Å on each side of the interface, and the same atoms of each slab alone, for up to three pairs of endings. The values are those of the pair with the highest work of separation less the cost of its two cuts, which is the potential's less what the bare slabs gain in DFT. Band edges are those of the unstrained bulk crystals in HSE06, plus any spin–orbit shift, lined up by the atoms' potentials in each slab's middle, and followed to the interface along any field there. The spin–orbit shifts of PbTe are HSE06's own, on that build. They're how far the whole zone's edges move, against the mean potential, when the coupling is turned on. The spin–orbit shifts of GaF₃ are from r²SCAN in VASP.", "check_against_measurements": {"summary": "The valence offsets were compared with published measurements on 103 pairs, whatever face was measured, and the conduction offsets on 40, many of them derived from measured gaps. They were 0.91 and 0.93 eV off (root mean square). Half of the valence offsets were within 0.38 eV, but 19 missed by over 1 eV, and the worst by 3.9 eV. Sorted afterwards, those with a face that is said to be made neutral by a partly filled plane, or with a warning of a field, did no better than predicting no change, and those with a gap of over 6 eV were about 1.2 eV off. The work and the dipole are unchecked. About a fifth of the library was added after this comparison: most of its magnets, ordered alloys and semimetals, every crystal of over 24 atoms, and those with Pr, Nd or a noble gas.", "properties": {"valence offset": {"bar": "missed, with a mean error in a change of 0.92 eV, against a bar of 0.35 and 1.76 for predicting no change", "least_change_taken_as_resolved": "0.95 eV"}, "conduction offset": {"bar": "missed, with a mean error in a change of 0.70 eV, against a bar of 0.35 and 1.42 for predicting no change", "least_change_taken_as_resolved": "0.95 eV"}}}, "known_limit": "Our DFT code often warns that a k-mesh, which is shifted off Γ, lacks the crystal's symmetry. For 107 bulk crystals with that warning, the HSE06 gaps were within 0.1 eV of VASP's. Its effect on the slabs is untested.", "warnings": ["Nothing tests how far the two crystals would react in time, or whether this interface could be grown. Other faces, endings or oxygen contents can give very different values."], "caution": "Some of these results are doubtful; see the notes after them.", "substrate": {"formula": "PbTe", "space_group": "Fm-3m", "lattice_lengths_A": [6.508, 6.508, 6.508], "face": "(100)", "cells_in_the_ending": 1, "outer_planes_before_relaxing": "PbTe, PbTe at 3.3 Å", "on_the_relaxed_bare_face": "each element's outermost atom lies at a depth of 0.0 Å for Te and 0.2 Å for Pb", "hse06_gap_eV": 0.2, "r2scan_rvv10_gap_without_spin_orbit_coupling_eV": 1.03, "spin_orbit_coupling_included": true, "bare_ionisation_energy_eV": 4.7, "bare_electron_affinity_eV": 4.5}, "film": {"formula": "GaF3", "space_group": "R-3c", "lattice_lengths_A": [4.829, 4.829, 13.186], "face": "(10-14)", "cells_in_the_ending": 1, "outer_planes_before_relaxing": "F₂, Ga₂F₂ at 0.9 Å, F₂ at 1.9 Å, F₂ at 2.6 Å", "on_the_relaxed_bare_face": "each element's outermost atom lies at a depth of 0.0 Å for F and 1.3 Å for Ga", "note": "The lattice lengths are the unstrained crystal's, and the bare levels the strained film's.", "hse06_gap_eV": 7.76, "r2scan_rvv10_gap_without_spin_orbit_coupling_eV": 6.19, "spin_orbit_coupling_included": true, "bare_ionisation_energy_eV": 13.36, "bare_electron_affinity_eV": 5.6}, "fit": "2 cells of GaF₃(10-14) on 3 of PbTe(100), with [1-210] along [011], in 63.5 Å² and 154 atoms; the film is strained by −2.8% and −4.7% in the plane and +2.6% along its normal", "values": {"valence_offset_eV": -8.14, "conduction_offset_eV": -0.58, "work_of_separation_J_per_m2": 0.22, "shortest_distance_across_A": 2.94, "interface_dipole_eV": 0.52, "alignment": "a broken gap (type III), with the lower conduction edge in GaF₃ and the higher valence edge in PbTe"}, "standard_errors": {"valence_offset_eV": 0.2, "conduction_offset_eV": 0.2, "interface_dipole_eV": 0.2}, "definitions": {"valence_offset_eV": "The film's valence edge less the substrate's.", "conduction_offset_eV": "The film's conduction edge less the substrate's.", "work_of_separation_J_per_m2": "The energy to part the interface into two relaxed slabs, with the film still strained.", "shortest_distance_across_A": "The shortest distance between an atom of the substrate and one of the film.", "interface_dipole_eV": "How far joining raises the film's levels against the substrate's, from where a common vacuum level puts them.", "standard_errors": "Rough allowances for tied endings, a field in a slab, charge in r²SCAN's bands or a semimetal's gap on the k-mesh. They aren't statistical, and leave out the method's own error."}, "search": ["the learned potential PET-MAD, with D3's dispersion, relaxed 32 placings, and has a work of separation of 0.78 J/m² for this one", "PbTe ends, before relaxing and in one cell of its face, in PbTe, PbTe at 3.3 Å", "GaF₃ ends, before relaxing and in one cell of its face, in F₂, Ga₂F₂ at 0.9 Å, F₂ at 1.9 Å, F₂ at 2.6 Å"], "other_endings": [], "bonding": "shortest distance across 2.94 Å (F–Pb, the film's atom first); contacts within 1.17 times their covalent radii and 0.7 Å of both atoms' shortest: none", "structure": {"cell_A": [[4.602, 0.0, 0.0], [0.0, 13.805, 0.0], [0.0, 0.0, 56.0]], "symbols": "Pb Te Pb Te Pb Te Pb Te Pb Te Pb Te Pb Te Pb Te Pb Te Pb Te Pb Te Pb Te Pb Te Pb Te Pb Te Pb Te Pb Te Pb Te Pb Te Pb Te Pb Te F F Ga Ga F F F F F F Ga Ga F F F F F F Ga Ga F F F F F F Ga Ga F F F F F F Ga Ga F F F F F F Ga Ga F F F F F F Ga Ga F F F F F F Ga Ga F F F F F F Ga Ga F F F F F F Ga Ga F F F F F F Ga Ga F F F F F F Ga Ga F F F F F F Ga Ga F F F F F F Ga Ga F F F F", "substrate_atoms": 42, "positions_from_the_learned_potential_A": [[4.6, 0.01, 7.72], [2.3, 2.3, 7.57], [2.3, 2.3, 10.69], [4.6, 13.8, 10.79], [0.0, 0.0, 14.08], [2.3, 2.3, 14.08], [2.3, 2.3, 17.34], [0.0, 0.0, 17.34], [0.0, 0.0, 20.59], [2.3, 2.3, 20.59], [2.31, 2.3, 24.0], [4.6, 0.01, 23.92], [4.58, 0.03, 27.22], [2.31, 2.34, 27.03], [4.6, 4.61, 7.72], [2.3, 6.9, 7.57], [2.3, 6.9, 10.69], [4.6, 4.6, 10.79], [0.0, 4.6, 14.08], [2.3, 6.9, 14.08], [2.3, 6.9, 17.34], [0.0, 4.6, 17.34], [0.0, 4.6, 20.59], [2.3, 6.9, 20.59], [2.31, 6.92, 23.99], [4.6, 4.61, 23.83], [4.58, 4.63, 27.03], [2.31, 6.91, 27.04], [4.6, 9.21, 7.72], [2.3, 11.51, 7.57], [2.3, 11.5, 10.69], [4.6, 9.2, 10.79], [0.0, 9.2, 14.08], [2.3, 11.5, 14.08], [2.3, 11.5, 17.34], [0.0, 9.2, 17.34], [0.0, 9.2, 20.59], [2.3, 11.5, 20.59], [2.3, 11.53, 24.01], [4.6, 9.21, 23.85], [0.04, 9.21, 27.04], [2.29, 11.5, 27.05], [1.11, 2.94, 48.43], [3.62, 6.39, 48.42], [4.58, 6.86, 47.05], [0.16, 3.41, 47.06], [0.83, 5.17, 47.02], [3.91, 1.71, 47.02], [3.22, 4.03, 46.18], [1.52, 7.48, 46.18], [3.81, 6.51, 45.37], [0.93, 3.06, 45.37], [2.41, 3.73, 44.46], [2.33, 7.18, 44.46], [3.1, 1.99, 44.45], [1.65, 5.44, 44.45], [0.87, 7.8, 43.49], [3.88, 4.34, 43.49], [1.56, 3.4, 42.78], [3.18, 6.85, 42.78], [0.07, 7.44, 41.81], [0.07, 3.99, 41.81], [0.79, 5.72, 41.81], [3.95, 2.27, 41.81], [3.18, 4.59, 40.84], [1.56, 8.04, 40.84], [3.87, 7.11, 40.12], [0.88, 3.65, 40.12], [2.37, 4.25, 39.15], [2.37, 7.7, 39.15], [3.09, 2.52, 39.15], [1.65, 5.98, 39.15], [0.88, 8.3, 38.18], [3.86, 4.85, 38.18], [1.56, 3.91, 37.47], [3.18, 7.36, 37.47], [0.07, 7.96, 36.5], [0.07, 4.51, 36.5], [0.79, 6.23, 36.5], [3.95, 2.78, 36.5], [3.18, 5.16, 35.51], [1.56, 1.72, 35.52], [3.9, 7.64, 34.75], [0.85, 4.2, 34.75], [2.36, 4.81, 33.88], [2.39, 8.26, 33.88], [3.1, 3.09, 33.79], [1.65, 6.54, 33.77], [0.94, 2.06, 32.87], [3.83, 5.49, 32.87], [1.64, 4.51, 32.05], [3.13, 7.96, 32.05], [0.08, 8.59, 31.29], [0.07, 5.1, 31.29], [0.78, 6.84, 31.22], [3.97, 3.36, 31.28], [4.22, 5.25, 29.58], [0.32, 1.7, 29.56], [1.11, 9.84, 48.43], [3.62, 13.29, 48.42], [4.58, 13.76, 47.05], [0.16, 10.31, 47.06], [0.83, 12.07, 47.02], [3.91, 8.62, 47.02], [3.22, 10.93, 46.18], [1.52, 0.58, 46.18], [3.81, 13.41, 45.37], [0.93, 9.96, 45.37], [2.41, 10.63, 44.46], [2.33, 0.28, 44.46], [3.1, 8.89, 44.45], [1.65, 12.34, 44.45], [0.87, 0.89, 43.49], [3.88, 11.25, 43.49], [1.56, 10.3, 42.78], [3.18, 13.75, 42.78], [0.07, 0.54, 41.81], [0.07, 10.9, 41.81], [0.79, 12.62, 41.81], [3.95, 9.17, 41.81], [3.18, 11.49, 40.84], [1.56, 1.14, 40.84], [3.87, 0.2, 40.12], [0.88, 10.56, 40.12], [2.37, 11.15, 39.15], [2.37, 0.8, 39.15], [3.09, 9.43, 39.15], [1.65, 12.88, 39.15], [0.88, 1.39, 38.18], [3.86, 11.75, 38.18], [1.56, 10.82, 37.47], [3.18, 0.46, 37.47], [0.07, 1.06, 36.5], [0.07, 11.41, 36.5], [0.79, 13.14, 36.5], [3.95, 9.69, 36.5], [3.17, 12.05, 35.52], [1.56, 8.6, 35.51], [3.9, 0.74, 34.76], [0.84, 11.08, 34.76], [2.34, 11.71, 33.9], [2.38, 1.36, 33.9], [3.1, 9.99, 33.79], [1.63, 13.45, 33.84], [0.92, 8.95, 32.88], [3.81, 12.4, 32.91], [1.6, 11.39, 32.09], [3.13, 1.01, 32.11], [0.07, 1.61, 31.3], [0.05, 12.05, 31.32], [0.9, 13.73, 31.34], [3.93, 10.32, 31.23], [4.02, 12.45, 29.72], [0.65, 8.86, 29.63]], "relaxed_positions_A": [[4.6, 0.01, 7.72], [2.3, 2.3, 7.57], [2.3, 2.3, 10.69], [4.6, 13.8, 10.79], [0.0, 0.0, 14.08], [2.3, 2.3, 14.08], [2.3, 2.3, 17.34], [0.0, 0.0, 17.34], [0.0, 0.0, 20.59], [2.3, 2.3, 20.59], [2.31, 2.32, 23.93], [4.6, 0.01, 23.88], [4.6, 0.07, 26.98], [2.33, 2.34, 27.02], [4.6, 4.61, 7.72], [2.3, 6.9, 7.57], [2.3, 6.9, 10.69], [4.6, 4.6, 10.79], [0.0, 4.6, 14.08], [2.3, 6.9, 14.08], [2.3, 6.9, 17.34], [0.0, 4.6, 17.34], [0.0, 4.6, 20.59], [2.3, 6.9, 20.59], [2.3, 6.92, 23.96], [4.6, 4.62, 23.83], [4.58, 4.64, 26.92], [2.29, 6.93, 27.08], [4.6, 9.21, 7.72], [2.3, 11.51, 7.57], [2.3, 11.5, 10.69], [4.6, 9.2, 10.79], [0.0, 9.2, 14.08], [2.3, 11.5, 14.08], [2.3, 11.5, 17.34], [0.0, 9.2, 17.34], [0.0, 9.2, 20.59], [2.3, 11.5, 20.59], [2.29, 11.53, 23.98], [4.6, 9.22, 23.85], [0.04, 9.24, 26.93], [2.27, 11.53, 27.1], [1.11, 2.93, 48.39], [3.63, 6.38, 48.39], [4.58, 6.84, 47.02], [0.17, 3.39, 47.02], [0.83, 5.15, 46.98], [3.92, 1.7, 46.98], [3.22, 4.02, 46.14], [1.52, 7.47, 46.14], [3.82, 6.5, 45.33], [0.93, 3.05, 45.33], [2.41, 3.72, 44.42], [2.34, 7.17, 44.42], [3.1, 1.97, 44.41], [1.65, 5.43, 44.41], [0.87, 7.78, 43.45], [3.88, 4.33, 43.46], [1.57, 3.38, 42.74], [3.18, 6.83, 42.74], [0.07, 7.43, 41.77], [0.07, 3.98, 41.77], [0.79, 5.7, 41.77], [3.96, 2.25, 41.77], [3.18, 4.57, 40.8], [1.56, 8.03, 40.8], [3.87, 7.09, 40.08], [0.88, 3.64, 40.08], [2.37, 4.24, 39.11], [2.37, 7.69, 39.11], [3.09, 2.51, 39.11], [1.66, 5.96, 39.11], [0.88, 8.28, 38.15], [3.87, 4.83, 38.14], [1.57, 3.9, 37.43], [3.18, 7.35, 37.43], [0.07, 7.95, 36.46], [0.07, 4.5, 36.46], [0.79, 6.22, 36.46], [3.96, 2.77, 36.46], [3.18, 5.12, 35.5], [1.56, 1.68, 35.5], [3.88, 7.61, 34.76], [0.87, 4.17, 34.76], [2.36, 4.78, 33.82], [2.4, 8.24, 33.81], [3.1, 3.06, 33.82], [1.66, 6.52, 33.79], [0.93, 2.0, 32.85], [3.85, 5.46, 32.89], [1.61, 4.5, 32.06], [3.18, 7.96, 32.06], [0.14, 8.58, 31.22], [0.04, 5.09, 31.24], [0.79, 6.82, 31.23], [3.99, 3.33, 31.31], [3.9, 5.36, 29.68], [0.44, 1.74, 29.53], [1.11, 9.83, 48.39], [3.63, 13.28, 48.39], [4.58, 13.75, 47.02], [0.17, 10.3, 47.02], [0.83, 12.06, 46.98], [3.92, 8.6, 46.98], [3.22, 10.92, 46.14], [1.52, 0.57, 46.14], [3.82, 13.4, 45.33], [0.93, 9.95, 45.33], [2.41, 10.62, 44.42], [2.34, 0.27, 44.42], [3.1, 8.88, 44.41], [1.65, 12.33, 44.41], [0.87, 0.88, 43.45], [3.88, 11.23, 43.46], [1.57, 10.29, 42.74], [3.18, 13.74, 42.74], [0.07, 0.53, 41.77], [0.07, 10.88, 41.77], [0.79, 12.61, 41.77], [3.96, 9.16, 41.77], [3.18, 11.48, 40.8], [1.56, 1.12, 40.8], [3.87, 0.19, 40.08], [0.88, 10.54, 40.08], [2.37, 11.14, 39.11], [2.37, 0.79, 39.11], [3.09, 9.41, 39.11], [1.66, 12.87, 39.11], [0.88, 1.38, 38.15], [3.87, 11.73, 38.14], [1.57, 10.8, 37.43], [3.18, 0.45, 37.43], [0.07, 1.04, 36.46], [0.07, 11.4, 36.46], [0.79, 13.12, 36.46], [3.96, 9.67, 36.46], [3.17, 12.02, 35.51], [1.57, 8.56, 35.49], [3.88, 0.71, 34.77], [0.87, 11.05, 34.77], [2.34, 11.68, 33.83], [2.38, 1.33, 33.84], [3.11, 9.97, 33.81], [1.64, 13.42, 33.86], [0.91, 8.91, 32.89], [3.84, 12.35, 32.93], [1.56, 11.35, 32.1], [3.18, 0.99, 32.13], [0.09, 1.57, 31.22], [0.02, 12.04, 31.25], [0.93, 13.69, 31.34], [3.93, 10.29, 31.19], [3.64, 12.67, 29.95], [1.03, 9.0, 29.78]], "largest_force_eV_per_A": 0.069}, "notes_on_the_results": {"warnings": ["Spin–orbit coupling may close or invert PbTe's gap, so its edges may be out by a few tenths of an eV.", "The slab of GaF₃ carries a field, by which its levels are put 0.23 eV lower at the interface than in its middle. The values are less sure for that.", "In r²SCAN's narrower gaps the two crystals' bands overlap, so charge that passes between them may make the offsets too small.", "The joined cell has rearranged, moving an atom of F in GaF₃ by 1.4 Å, and another search could end elsewhere.", "The calculated cell of GaF₃ differs in shape from its measured one by over 5%, so the fit and the strains may not be the real crystal's.", "The comparison with measurements had no search of the whole zone, and took every spin–orbit shift from r²SCAN, so it doesn't test how the edges of PbTe are found here."]}, "run_times": ["structure search with the learned potential PET-MAD and D3 (154 atoms): 323 s on 16 vCPUs (Intel Xeon).", "r²SCAN+rVV10 potentials and edges of a bulk crystal in our DFT code, 2 runs (2 to 8 atoms): 7 to 8 s each on 16 vCPUs (AMD EPYC, Intel Xeon).", "HSE06 band edges of a bulk crystal in our DFT code, 2 runs (2 to 8 atoms): 7 to 15 s each on 16 vCPUs (AMD EPYC, Intel Xeon).", "r²SCAN+rVV10 relaxation of a slab in our DFT code, 3 runs (42 to 154 atoms): 44 to 910 s each on 16 vCPUs (AMD EPYC, Intel Xeon).", "r²SCAN+rVV10 single point of a slab in our DFT code, 3 runs (42 to 154 atoms): 24 to 302 s each on 16 vCPUs (AMD EPYC, Intel Xeon).", "HSE06 band edges of PbTe, at listed points and over the zone, in our DFT code (2 atoms): 8 s on 16 vCPUs (AMD EPYC).", "HSE06 band edges of PbTe over the zone, without and with spin–orbit coupling, each started from r²SCAN, in our DFT code (2 atoms): 23 s on 16 vCPUs (Intel Xeon).", "HSE06 band edges of GaF₃, at listed points and over the zone, in our DFT code (8 atoms): 14 s on 16 vCPUs (AMD EPYC)."]}